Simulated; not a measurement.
{"property": "XPS core-level shifts at a defect", "host": "β-Si₃N₄", "formula": "Si3N4", "space_group": "P6_3/m", "defect": "Ti on a site of Si next to a vacancy of N", "symbol": "Ti_Si–v_N(+1)", "charge": 1, "series": ["Core-level shifts of Ti in β-Si₃N₄", "Core-level shifts of the host's atoms around a guest on a site of Si next to a vacancy of N in β-Si₃N₄"], "method": "Every value is calculated by DFT, and not measured, in the plane-wave PAW program VASP 6.6.1. The cell has 168 sites, on a lattice from r²SCAN in our DFT code, with one mean-value k-point, a cutoff of 410 eV and the PAW files N, Si_GW and Ti_sv. The start is the lowest state of this charge in an earlier search of many sites, shapes and spins, in r²SCAN and HSE06. Its relaxation is in the meta-GGA r²SCAN, as a closed shell. That state's bonds, charges and core levels are used to choose at most three atoms, within 5.5 Å of the defect. On that structure, r²SCAN, the screened hybrid HSE06 and the GGA PBEsol give each one's binding energy as the difference of two total energies (ΔSCF), without and with a whole core hole. Its electron leaves the cell, the valence electrons relax, and the atoms and the other core electrons are held. The hole has no spin, and there is no spin–orbit coupling. Such an energy holds a constant of the PAW file, so only its shift is given, from a reference in the same supercell. Our own code aligns each cell with the perfect one by its far atoms' core levels, and takes out the potential of a charged defect's images, as Kumagai and Oba's point charges (Phys. Rev. B 89, 195205) in the crystal's calculated static permittivity. Bader charges are from critic2, with the smooth valence density summed in the whole density's basins, so they can differ from all-electron ones. The warm-ups start from neutral atoms' density, which in a charged cell draws a harmless warning from VASP's mixer (BRMIX).", "definitions": "A positive shift is to a higher binding energy. It's that between two peaks of one sample, with one Fermi level, in the limit of few defects. A defect that moves the Fermi level also moves all the peaks together, which isn't counted. A charged defect's own potential is counted, with no screening by free carriers or by a nearby defect of the other sign. The initial-state part is from the Kohn–Sham core level in the ground state, and the screening part is the rest, which is negative where the electrons screen the hole better than at the reference. The final state is the one that an SCF with a closed shell reached, and there are no satellites, widths or intensities. Few atoms lie beside a dilute defect, so a shift doesn't show that its peak could be seen. A small v is a vacancy.", "lab_check": "This method missed its lab check, whose mark was a mean miss of 25%. On 36 shifts of a host's atom with one or two known bonds changed, r²SCAN's mean miss was 0.63 eV, or 56% of the measured shifts' mean size (59% in HSE06 and 52% in PBEsol). Of the 34 that were measured at 0.3 eV or more, it gave 33 the right sign and 1 almost no shift, but it gave the smaller shift of Si–H in silicon the wrong sign. All are lines of O, C, Si, Ge or As, so no metal's line was checked, and none was measured at a lone defect in a bulk crystal. They are of the same bond at a surface, at an interface or in a film, where its strain, screening and charge differ. Our shift was too large in 13 of the 14 where our defect was charged (mostly O–H), and too small in 15 of the 22 where it was neutral. On 6 shifts between two forms of a guest, mostly in heavily doped or implanted samples, r²SCAN's mean miss was 2.55 eV (89%), with every sign right. Most of that miss is from two shifts in SiO₂ between forms of opposite charge, which it made about 2.5 times too large.", "known_error": "In our tests in r²SCAN, a cell about twice as large moved 35 shifts at 16 charged defects by a mean 0.02 eV (1.5% of their mean size) and at most 0.08, and 12 shifts at 6 neutral ones by a mean 0.04 eV (6%) and at most 0.15, at a deep defect in silicon. A cutoff of 600 eV with harder PAW files for the light elements moved 20 shifts by a mean 0.01 eV (0.7%). Like atoms' core levels in the perfect cells differ by up to 0.04 eV, and mostly by under 0.01, so a shift of under 0.1 eV means little. Searching 61 defects again, with three times the random moves, found a lower state at 7 of their 183 stable charges (4%).", "notes": ["Any electrons in the empty site are counted in its neighbours' Bader charges, and can be shared out unevenly among like atoms, so only their sum is reliable.", "In our tests on a few gas molecules, the frozen core of this PAW file for Si made Si 2p shifts about 10% larger than all-electron ΔSCF's in PySCF with bonds to F or Cl, and about 20% with bonds to O."], "lines": [{"line": "Ti 2p", "atom": "Ti1", "which": "the defect's own Ti", "neighbours_in_r²SCAN": "4 N at 1.86 to 2.76 Å", "Bader_charge_in_r²SCAN_e": 1.93, "against": "the line of Ti_Si(0) in the same crystal", "note": "With the hole the lowest empty level lies only 0.14 eV in r²SCAN and 0.09 eV in PBEsol above the highest filled one, at this k-point, and the far atoms feel only part of the charge that they do of a hole in the perfect crystal (74% in r²SCAN and 67% in PBEsol). So some charge may have fallen towards that hole, or another final state may lie close by, and this shift is less sure.", "shift_eV": {"r²SCAN": 0.78, "HSE06": 0.78, "PBEsol": 0.74}, "agreement_between_methods": "The three methods agree on the sign. They span 0.04 eV, or 5% of their mean size.", "parts_in_r²SCAN_eV": {"initial_state": 1.22, "screening": -0.44}, "alignment_and_images_included_in_r²SCAN_eV": 0.37, "reference_sites_in_r²SCAN": [{"neighbours": "4 N at 1.88 Å", "Bader_charge_e": 2.04}]}, {"line": "N 1s", "atom": "N5", "which": "the N whose bonds the defect changes most, or one of several such, which is on or near a site of its own, 1.9 Å from the nearest part of the defect", "neighbours_in_r²SCAN": "2 Si at 1.72 to 1.73 Å and 1 Ti at 1.87 Å", "Bader_charge_in_r²SCAN_e": -2.0, "against": "the line of N on the same kind of site in the perfect crystal", "shift_eV": {"r²SCAN": -0.04, "HSE06": 0.0, "PBEsol": -0.02}, "shift_from_the_mean_line_of_all_its_sites_eV": {"r²SCAN": 0.06, "HSE06": 0.11, "PBEsol": 0.08}, "agreement_between_methods": "The three methods agree that it's within 0.1 eV of zero. They span 0.04 eV.", "parts_in_r²SCAN_eV": {"initial_state": 0.46, "screening": -0.5}, "alignment_and_images_included_in_r²SCAN_eV": 0.39, "reference_sites_in_r²SCAN": [{"is_this_atom's": true, "share": 0.75, "neighbours": "3 Si at 1.73 to 1.74 Å", "Bader_charge_e": -2.31, "shift_from_the_mean_eV": 0.1}, {"share": 0.25, "neighbours": "3 Si at 1.73 Å", "Bader_charge_e": -2.31, "shift_from_the_mean_eV": -0.3}]}, {"line": "Si 2p", "atom": "Si2", "which": "the Si whose bonds the defect changes most, or one of several such, which is on or near a site of its own, 1.7 Å from the nearest part of the defect", "neighbours_in_r²SCAN": "3 N at 1.72 to 1.76 Å", "Bader_charge_in_r²SCAN_e": 2.3, "against": "the line of Si in the perfect crystal", "shift_eV": {"r²SCAN": 0.34, "HSE06": 0.46, "PBEsol": 0.36}, "agreement_between_methods": "The three methods agree on the sign. They span 0.12 eV, or 31% of their mean size.", "parts_in_r²SCAN_eV": {"initial_state": 0.95, "screening": -0.61}, "alignment_and_images_included_in_r²SCAN_eV": 0.39, "reference_sites_in_r²SCAN": [{"neighbours": "4 N at 1.73 to 1.74 Å", "Bader_charge_e": 3.08}]}], "structure_in_r²SCAN": {"shape": "One Ti lies on a 4-fold site of Si, with 4 N at 1.86 to 2.76 Å. A 3-fold site of N is empty, 1.57 Å from the Ti. The empty site of N is of kind 2 of 2, which has 3 Si at 1.73 Å in the perfect crystal.", "largest_force_eV_per_Å": 0.02, "triplet_above_the_closed_shell_at_this_structure_and_k_point_eV": 2.01, "nearest_and_most_shifted_atoms": {"columns": "atom, x, y and z (Å from the defect's middle), Bader charge (e), and initial-state shift (eV; N 1s, Si 2p and Ti 2p) from its own site in the perfect crystal, or for one of the defect's own atoms from its reference", "rows": ["Ti1 -0.588 0.518 0.000 +1.93 +1.22", "Si2 2.192 0.062 -0.002 +2.30 +0.95", "Si3 0.422 -2.248 0.002 +2.35 +0.88", "N4 -0.809 1.535 1.547 -2.00 +0.46", "N5 -0.810 1.535 -1.548 -2.00 +0.46", "N6 -2.167 -0.542 0.000 -2.01 +0.66", "N7 1.859 1.793 -0.002 -2.27 +1.27", "N8 1.991 -2.943 0.003 -2.30 +0.67", "N9 -0.410 -2.718 -1.440 -2.30 +0.68", "N10 -0.409 -2.719 1.443 -2.30 +0.68", "N11 0.578 -0.508 2.815 -2.31 +0.80", "N12 0.578 -0.507 -2.815 -2.30 +0.80", "N13 3.016 -0.318 1.456 -2.30 +0.71", "N14 3.016 -0.318 -1.460 -2.30 +0.71", "Si15 -0.812 0.536 2.949 +3.09 +0.42", "Si16 -0.812 0.536 -2.950 +3.09 +0.42"]}, "references": {"Ti_Si(0)": "One Ti lies on a 4-fold site of Si, with 4 N at 1.88 Å."}, "primitive_cell_Å": ["0.0000 0.0000 -2.9061", "3.8027 -6.5865 0.0000", "-7.6055 0.0000 0.0000"], "supercell_matrix": [[0, 2, 1], [0, 1, -1], [-4, -1, 0]], "nearest_image_Å": 13.2}, "run_times": ["r²SCAN relaxation in VASP, with core levels and a triplet's single point, 2 runs (167 to 168 atoms): 665 to 1,014 s each on 16 vCPUs (AMD EPYC, Intel Xeon).", "r²SCAN relaxation of the perfect cell in VASP, with core levels and Bader charges (168 atoms): 447 s on 16 vCPUs (AMD EPYC).", "r²SCAN single point in VASP, and its Bader charges in critic2, 3 runs (167 to 168 atoms): 176 to 265 s each on 16 vCPUs (AMD EPYC, Intel Xeon).", "r²SCAN single points without a core hole and with each, in VASP, from a semilocal warm-up, 4 runs (167 to 168 atoms): 382 to 1,273 s each on 16 vCPUs (AMD EPYC).", "HSE06 single point without a core hole, in VASP, from a semilocal warm-up, 3 runs (167 to 168 atoms): 684 to 1,233 s each on 16 vCPUs (AMD EPYC, Intel Xeon).", "HSE06 single point with a core hole, in VASP, from a semilocal warm-up, 7 runs (167 to 168 atoms): 758 to 6,157 s each on 16 vCPUs (AMD EPYC, Intel Xeon).", "PBEsol single points without a core hole and with each, in VASP, from a semilocal warm-up, 4 runs (167 to 168 atoms): 148 to 827 s each on 16 vCPUs (AMD EPYC, Intel Xeon).", "PBEsol single point without a core hole, in VASP, from a semilocal warm-up (168 atoms): 168 s on 16 vCPUs (AMD EPYC)."]}